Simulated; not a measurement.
{"material": "amorphous Mg₀.₆Hf₀.₄O₀.₈₅N₀.₃₇ on SiGe", "family": "amorphous insulators on silicon, germanium and other cubic channels", "design": {"channel": "SiGe", "host": "Mg", "guest": "Hf", "share": 0.4, "nitrogen": 0.3}, "what": "one cell of amorphous Mg₀.₆Hf₀.₄O₀.₈₅N₀.₃₇", "formula": "Hf22Mg33N20O47", "method": "Quenched from the melt with the learned potential PET-MAD, which also gave the vibrations, and relaxed with its cell in r²SCAN (our DFT code). The gap with vibrations is from one snapshot, so its difference from the gap at rest is noisy. A gap is at Γ. It passes over one filled level for every 20 anions, and up to as many empty ones that are spread over fewer than ten atoms. The optical permittivity is from r²SCAN in VASP.", "check_against_measurements": {"summary": "This method failed its check, against internal photoemission from one group on 12 channels and photoemission from seven groups on silicon. Between channels, a change in the insulator's conduction edge over the channel's valence edge was 0.68 eV off (root mean square), where 0.5 was allowed and predicting no change gives 0.70. A change of insulator was 0.69 eV off for electrons, against 0.64, and 0.87 for holes, against 0.92. Without silica, both were about twice as far off as predicting no change. Against internal photoemission, the conduction edges of insulators other than silica lay 0.5 eV too low on silicon, on average, and 0.5 eV too high on germanium. Barriers for holes were 0.7 eV too high on average, and Al₂O₃'s and HfO₂'s on silicon 0.9 to 2.3 eV too high. Nine of the alloy channels weren't compared, SiGe among them. The channel's gap, which the barrier for electrons subtracts, is unchecked, as are the density, the permittivity and the bonds.", "properties": {}}, "caveats": ["By our own rule, a cell is partly crystallised if its cations' strongest Bragg peak is over half a perfect crystal's. Glassy ones have 0.15 to 0.4 of it, and some lie between.", "The hybrid's gaps of these glasses can miss those of real films by about 2 eV either way. Silica's is 9.9 eV against a measured 8.9 (Afanas'ev and Stesmans, 2000)."], "quench_ps": 14.1, "partly_crystallised": false, "density_g_cm3": 6.376, "optical_permittivity_zz": 4.086, "gap_ev": {"r2scan": 3.259, "hse06": 4.0, "dielectric_dependent_pbe0": 4.681, "dielectric_dependent_pbe0_with_vibrations": 4.63}, "cations": {"Hf": {"anions_around": 5.864, "median_bond_angstrom": 2.113}, "Mg": {"anions_around": 4.545, "median_bond_angstrom": 2.071}}, "largest_force_left_ev_angstrom": 0.045, "structure_from_learned_potential": {"lattice_angstrom": [[11.449, 0.0, 0.0], [0.0, 11.449, 0.0], [0.0, 0.0, 11.449]], "sites_fractional": [["Mg", 0.5725, 0.7992, 0.7071], ["O", 0.1852, 0.6441, 0.8781], ["N", 0.6431, 0.6645, 0.9711], ["O", 0.5331, 0.8655, 0.1071], ["Mg", 0.8616, 0.4325, 0.138], ["O", 0.4547, 0.2783, 0.3035], ["O", 0.126, 0.3636, 0.9206], ["Hf", 0.5418, 0.3384, 0.446], ["Hf", 0.7352, 0.1676, 0.4892], ["Mg", 0.4143, 0.5869, 0.3], ["Mg", 0.9969, 0.6956, 0.0647], ["O", 0.4147, 0.3745, 0.5631], ["O", 0.4889, 0.5176, 0.1678], ["Hf", 0.7686, 0.8866, 0.5519], ["O", 0.464, 0.7232, 0.3861], ["Hf", 0.0757, 0.2169, 0.5571], ["N", 0.149, 0.9066, 0.4409], ["Mg", 0.2331, 0.1518, 0.102], ["N", 0.9309, 0.7635, 0.2131], ["Hf", 0.7964, 0.5752, 0.9282], ["O", 0.2178, 0.3071, 0.1719], ["N", 0.77, 0.9127, 0.0575], ["O", 0.9599, 0.6616, 0.6235], ["Mg", 0.4889, 0.481, 0.6951], ["O", 0.5776, 0.1574, 0.9043], ["N", 0.8247, 0.5013, 0.7677], ["Hf", 0.35, 0.9844, 0.8372], ["O", 0.6599, 0.3105, 0.5829], ["O", 0.2455, 0.0279, 0.2113], ["N", 0.4004, 0.9618, 0.3926], ["Hf", 0.959, 0.3836, 0.8381], ["Mg", 0.8949, 0.1141, 0.7291], ["O", 0.8505, 0.5054, 0.5037], ["O", 0.4021, 0.8366, 0.7308], ["Hf", 0.8584, 0.381, 0.3771], ["Mg", 0.4726, 0.0049, 0.551], ["Mg", 0.3843, 0.9387, 0.1521], ["N", 0.7039, 0.3004, 0.3386], ["Mg", 0.3587, 0.2257, 0.6381], ["O", 0.4024, 0.6505, 0.9758], ["Mg", 0.7148, 0.3634, 0.7305], ["Mg", 0.0178, 0.5125, 0.5557], ["N", 0.7647, 0.7952, 0.703], ["Mg", 0.0753, 0.7524, 0.5187], ["Mg", 0.0984, 0.4162, 0.0861], ["N", 0.6077, 0.9208, 0.8669], ["Mg", 0.6657, 0.7637, 0.1191], ["O", 0.7396, 0.0617, 0.6398], ["Hf", 0.2515, 0.72, 0.0406], ["O", 0.7042, 0.4456, 0.0617], ["Hf", 0.7862, 0.859, 0.8774], ["Mg", 0.8855, 0.1193, 0.9823], ["Mg", 0.6114, 0.2242, 0.1967], ["O", 0.3026, 0.3064, 0.7783], ["O", 0.3392, 0.8763, 0.9802], ["N", 0.9916, 0.0545, 0.5889], ["Mg", 0.2794, 0.4954, 0.5177], ["Hf", 0.1648, 0.1848, 0.8694], ["O", 0.3537, 0.4303, 0.9676], ["O", 0.127, 0.7938, 0.6922], ["O", 0.0747, 0.4984, 0.7376], ["O", 0.8937, 0.258, 0.5016], ["O", 0.5935, 0.8812, 0.5393], ["O", 0.0338, 0.6199, 0.4012], ["Hf", 0.8716, 0.675, 0.3551], ["Mg", 0.6105, 0.0689, 0.7618], ["O", 0.796, 0.0202, 0.4024], ["N", 0.5694, 0.4014, 0.8426], ["O", 0.4461, 0.0861, 0.7035], ["Mg", 0.0181, 0.1798, 0.2075], ["Mg", 0.4626, 0.1098, 0.3269], ["O", 0.2494, 0.6815, 0.5119], ["Hf", 0.4327, 0.2739, 0.9108], ["Mg", 0.5572, 0.8635, 0.3588], ["Hf", 0.6212, 0.0176, 0.0354], ["N", 0.9354, 0.4777, 0.9908], ["O", 0.5561, 0.1424, 0.4692], ["O", 0.137, 0.5899, 0.1089], ["N", 0.1845, 0.0176, 0.7989], ["Mg", 0.2372, 0.0588, 0.3898], ["O", 0.523, 0.0757, 0.1752], ["O", 0.5943, 0.613, 0.646], ["Hf", 0.5241, 0.521, 0.9936], ["Mg", 0.1209, 0.901, 0.1963], ["O", 0.0889, 0.1609, 0.3782], ["Hf", 0.6906, 0.287, 0.9647], ["Mg", 0.6404, 0.4758, 0.2407], ["O", 0.7023, 0.8088, 0.2831], ["N", 0.9807, 0.3558, 0.2446], ["O", 0.1272, 0.3877, 0.506], ["Mg", 0.1528, 0.3554, 0.3284], ["O", 0.2376, 0.1429, 0.5541], ["N", 0.9078, 0.7185, 0.9062], ["N", 0.8218, 0.2553, 0.8425], ["O", 0.9165, 0.8349, 0.456], ["N", 0.7397, 0.1632, 0.0802], ["O", 0.0443, 0.2433, 0.7355], ["O", 0.3284, 0.5473, 0.6984], ["N", 0.0648, 0.1333, 0.013], ["Hf", 0.2406, 0.4752, 0.8349], ["Hf", 0.3024, 0.8101, 0.3931], ["Hf", 0.0346, 0.6738, 0.7832], ["Mg", 0.3794, 0.3709, 0.1748], ["N", 0.267, 0.7623, 0.2241], ["O", 0.1076, 0.8313, 0.0333], ["O", 0.7991, 0.533, 0.2707], ["O", 0.9817, 0.0108, 0.2376], ["N", 0.326, 0.1369, 0.9505], ["O", 0.9018, 0.9928, 0.8573], ["O", 0.2735, 0.4937, 0.3348], ["Hf", 0.8354, 0.9101, 0.22], ["Hf", 0.7827, 0.6224, 0.6369], ["O", 0.5169, 0.3105, 0.0672], ["Mg", 0.1573, 0.6149, 0.2788], ["Hf", 0.9953, 0.997, 0.4248], ["Mg", 0.5791, 0.6468, 0.4793], ["Mg", 0.0671, 0.9591, 0.9274], ["Mg", 0.4999, 0.7909, 0.953], ["Mg", 0.2891, 0.7182, 0.6822], ["Mg", 0.1395, 0.964, 0.6398], ["O", 0.7397, 0.7077, 0.4806], ["O", 0.5538, 0.5041, 0.3916]]}, "structure_after_r2scan": {"lattice_angstrom": [[11.533, 0.11, 0.142], [0.11, 11.448, -0.042], [0.142, -0.042, 11.367]], "sites_fractional": [["Mg", 0.5704, 0.7968, 0.7134], ["O", 0.1831, 0.6426, 0.8792], ["N", 0.6429, 0.6627, 0.9775], ["O", 0.5303, 0.8601, 0.1298], ["Mg", 0.8617, 0.4292, 0.1373], ["O", 0.4582, 0.2837, 0.306], ["O", 0.1265, 0.3636, 0.9213], ["Hf", 0.5451, 0.3438, 0.4465], ["Hf", 0.7333, 0.1664, 0.4908], ["Mg", 0.4192, 0.5841, 0.3086], ["Mg", 0.9997, 0.6906, 0.0627], ["O", 0.4136, 0.3739, 0.5629], ["O", 0.4913, 0.5179, 0.1713], ["Hf", 0.7612, 0.883, 0.5484], ["O", 0.4647, 0.7284, 0.3791], ["Hf", 0.0764, 0.2165, 0.5559], ["N", 0.1479, 0.9059, 0.4451], ["Mg", 0.2349, 0.1511, 0.0999], ["N", 0.9351, 0.7678, 0.2117], ["Hf", 0.7975, 0.5768, 0.9308], ["O", 0.2198, 0.3059, 0.1719], ["N", 0.7646, 0.9107, 0.0599], ["O", 0.9599, 0.6618, 0.6252], ["Mg", 0.4907, 0.4828, 0.6937], ["O", 0.5794, 0.1593, 0.901], ["N", 0.8257, 0.5013, 0.7705], ["Hf", 0.352, 0.9797, 0.836], ["O", 0.6579, 0.312, 0.5841], ["O", 0.2344, 0.0266, 0.2083], ["N", 0.397, 0.9641, 0.385], ["Hf", 0.9624, 0.3844, 0.8369], ["Mg", 0.89, 0.1127, 0.7285], ["O", 0.8537, 0.5039, 0.5066], ["O", 0.3986, 0.8324, 0.7297], ["Hf", 0.858, 0.3803, 0.3778], ["Mg", 0.4736, 0.9991, 0.5442], ["Mg", 0.3731, 0.935, 0.1553], ["N", 0.7049, 0.3046, 0.336], ["Mg", 0.3604, 0.2234, 0.6345], ["O", 0.4045, 0.6515, 0.9735], ["Mg", 0.7174, 0.3655, 0.7298], ["Mg", 0.0185, 0.5138, 0.5528], ["N", 0.7626, 0.7967, 0.7036], ["Mg", 0.073, 0.7521, 0.5188], ["Mg", 0.0986, 0.4161, 0.0877], ["N", 0.6018, 0.9194, 0.8725], ["Mg", 0.6716, 0.7626, 0.1215], ["O", 0.7367, 0.0611, 0.64], ["Hf", 0.2513, 0.7188, 0.0384], ["O", 0.7052, 0.4424, 0.063], ["Hf", 0.7876, 0.86, 0.8772], ["Mg", 0.8875, 0.1254, 0.9804], ["Mg", 0.6088, 0.23, 0.1973], ["O", 0.3055, 0.3055, 0.778], ["O", 0.343, 0.8765, 0.9853], ["N", 0.9931, 0.0573, 0.591], ["Mg", 0.2797, 0.49, 0.5182], ["Hf", 0.1675, 0.1839, 0.8676], ["O", 0.3521, 0.4331, 0.9676], ["O", 0.1261, 0.792, 0.6928], ["O", 0.0775, 0.4978, 0.736], ["O", 0.8902, 0.2549, 0.4995], ["O", 0.5884, 0.872, 0.5455], ["O", 0.0361, 0.6193, 0.3987], ["Hf", 0.8756, 0.6766, 0.3532], ["Mg", 0.6052, 0.0631, 0.7601], ["O", 0.7958, 0.0187, 0.4027], ["N", 0.5695, 0.4027, 0.8423], ["O", 0.4452, 0.0805, 0.7002], ["Mg", 0.0224, 0.1765, 0.207], ["Mg", 0.4612, 0.1155, 0.3301], ["O", 0.2513, 0.6777, 0.509], ["Hf", 0.4332, 0.275, 0.9108], ["Mg", 0.5455, 0.8648, 0.3164], ["Hf", 0.6197, 0.0212, 0.0377], ["N", 0.9383, 0.4824, 0.9917], ["O", 0.5577, 0.1421, 0.4678], ["O", 0.1412, 0.5881, 0.11], ["N", 0.1879, 0.0153, 0.7979], ["Mg", 0.234, 0.0573, 0.3867], ["O", 0.5212, 0.0794, 0.1765], ["O", 0.5953, 0.6163, 0.6485], ["Hf", 0.5237, 0.5203, 0.9952], ["Mg", 0.1154, 0.8968, 0.1949], ["O", 0.0874, 0.1587, 0.3778], ["Hf", 0.6895, 0.2868, 0.9623], ["Mg", 0.6435, 0.4801, 0.243], ["O", 0.7071, 0.8094, 0.2872], ["N", 0.9814, 0.3542, 0.244], ["O", 0.1265, 0.3872, 0.503], ["Mg", 0.1507, 0.3545, 0.3272], ["O", 0.239, 0.1469, 0.5488], ["N", 0.9061, 0.7204, 0.9068], ["N", 0.8263, 0.257, 0.8418], ["O", 0.9173, 0.8344, 0.4576], ["N", 0.736, 0.1616, 0.0775], ["O", 0.0503, 0.2465, 0.7349], ["O", 0.3288, 0.5462, 0.6983], ["N", 0.0646, 0.1349, 0.0117], ["Hf", 0.2406, 0.4729, 0.8347], ["Hf", 0.3009, 0.8106, 0.3927], ["Hf", 0.0348, 0.6729, 0.7829], ["Mg", 0.3761, 0.3763, 0.1826], ["N", 0.2633, 0.7648, 0.2235], ["O", 0.1082, 0.8298, 0.0293], ["O", 0.8018, 0.5357, 0.27], ["O", 0.9796, 0.0109, 0.2376], ["N", 0.3281, 0.1367, 0.9469], ["O", 0.9009, 0.9928, 0.8586], ["O", 0.2786, 0.4894, 0.3312], ["Hf", 0.8343, 0.913, 0.2203], ["Hf", 0.7824, 0.6219, 0.6386], ["O", 0.5141, 0.3133, 0.0663], ["Mg", 0.164, 0.6145, 0.2789], ["Hf", 0.9933, 0.9967, 0.4268], ["Mg", 0.58, 0.6654, 0.4814], ["Mg", 0.0678, 0.9601, 0.9264], ["Mg", 0.5024, 0.7906, 0.9668], ["Mg", 0.2878, 0.7155, 0.6823], ["Mg", 0.138, 0.9609, 0.6395], ["O", 0.7445, 0.7057, 0.4819], ["O", 0.5563, 0.5116, 0.3992]]}, "run_times": ["r²SCAN and HSE06 on the channel's crystal in our DFT code (8 atoms): 40 s on 16 vCPUs (AMD EPYC).", "melt, quench and vibrations of the glass with PET-MAD, 6 runs (122 atoms): 2,078 to 2,417 s each on 4 vCPUs (AMD EPYC).", "r²SCAN relaxation of the glass in our DFT code, 6 runs (122 atoms): 138 to 551 s each on 16 vCPUs (AMD EPYC).", "levels of the glass in our DFT code, once with HSE06 and twice with dielectric-dependent PBE0, 6 runs (122 atoms): 634 to 1,197 s each on 16 vCPUs (AMD EPYC).", "melt and quench of the insulator on the channel with PET-MAD, 10 runs (246 atoms): 871 to 1,387 s each on 16 vCPUs (AMD EPYC, Intel Xeon).", "r²SCAN relaxation of the stack in our DFT code, 10 runs (246 atoms): 248 to 1,042 s each on 16 vCPUs (AMD EPYC, Intel Xeon)."]}